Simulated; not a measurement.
{"material": "amorphous SiO₂/largely crystalline HfO₂ with an oxide layer of 75% Ba and 25% W", "family": "dipole layers between amorphous silica and largely crystalline hafnia", "design": {"dopant": "W", "codopant": "Ba", "share": 75}, "added_cations_1e14_per_cm2": {"Ba": 5.44, "W": 1.81}, "method": "Learned potentials made this structure. NEP89 quenched the two films, and PET-MAD relaxed them, and then, with every mass set to 25 u, melted the middle of the stack at 5000 K, held it at 3200 K for 4.5 ps, cooled it to 1400 K in 9 ps and then to 100 K, and relaxed it. r²SCAN at 500 eV (PAW, Γ point, dipole correction) then relaxed it for up to 12 steps, towards 0.12 eV/Å. Atoms tagged 0 stayed where the potentials put them, and those tagged 2 moved as one body. The undoped stacks' and crystalline oxides' values were calculated beforehand in the DFT code, with the same PAW files. A threshold shift is the vacuum step of a blank, which is the same stack with a layer of HfO₂, less this stack's.", "check_against_measurements": "This method missed its check: for six elements, differences between mean shifts were 0.32 V off, where 0.25 was allowed and predicting no change gives 0.44. That supports a large change's direction, and not its size. The other quantities are unchecked. No measured shift was compared for Ba. No measured shift was compared for W.", "limits": "There is no silicon channel, gate metal or fixed charge, and the layer was put at the interface by hand. The potentials have no explicit long-range electrostatics. PET-MAD's energies favour large dipoles more than r²SCAN's do, so it probably exaggerates differences between layers. The slab's free faces can set its gap. The melt's height is fixed by an assumed volume for each oxide, which the added thickness mostly repeats.", "note": "This is one small glass. Its step scatters from glass to glass by 0.6 to 1.2 V, depending on the layer, so only the mean of many is a prediction. A state's shares are as the DFT code divides it among the atoms, and another division would give other shares.", "zero_of_the_shifts": "The blank only adds HfO₂ to HfO₂, which should shift nothing, yet its vacuum step lies 0.26 ± 0.05 V from that of the stack with no layer, for an unknown cause. So the zero of these shifts is unsure by about that much, and those from the blank were mostly more negative than the measured ones.", "threshold_shift_of_all_cells_V": {"mean": -1.109, "standard_error": 0.077, "cells": 126, "mean_from_the_stack_with_no_layer": -0.844}, "r2SCAN": {"vacuum_step_hafnia_less_silica_eV": 0.467, "slab_gap_eV": 3.027, "highest_filled_state_shares": {"O": 0.94, "Si": 0.0, "Hf": 0.03, "Ba": 0.03, "W": 0.0}, "lowest_empty_state_shares": {"O": 0.41, "Si": 0.02, "Hf": 0.0, "Ba": 0.01, "W": 0.55}, "threshold_shift_V": -1.201, "largest_force_left_eV_per_angstrom": 0.059, "dopants": {"Ba": {"effective_coordination_number": 4.62, "oxygen_bond_angstrom": 2.648, "share_of_its_oxygens_on_Si": 0.25, "share_of_its_oxygens_on_Hf": 0.5}, "W": {"effective_coordination_number": 4.05, "oxygen_bond_angstrom": 1.811, "share_of_its_oxygens_on_Si": 0.33, "share_of_its_oxygens_on_Hf": 0.22}}, "Si_O_Si_bridges": 45, "oxygens_on_one_Si": 6, "O_O_bonds": 0}, "structure_from_the_learned_potentials": {"cell_angstrom": [10.5, 10.5, 30.0], "elements": "O O Si O O O O O O O Si O O O Si Si O O Si Si O O Si Si O O Si O Si Si O Si Si Si Si Si O Si Si O Si O Si O O O O O Si O O O O O O Si O O O O O O O Si O O Si O O O O O O Hf Hf Hf O O O Hf O O O O O Hf O O O Hf Hf Hf O O O Hf O O O O O Hf O O O O O O O Hf O O O O Hf O Hf O O Hf Hf O O O Hf O O O O O Hf O Hf Hf Hf Hf O Hf O O O Hf O Hf O Ba O O O O W O Ba O O Ba O O Ba Ba Ba O O W", "tags": "10100010110100101111011010000011100011111111101011110000100000100001011122112221211122111112122221211212212122121111121221112222222111121112222111111111111111111111", "positions_angstrom": [[8.32, 8.737, 10.041], [10.096, 2.97, 6.108], [0.924, 9.55, 11.382], [10.276, 7.886, 8.231], [8.275, 9.634, 7.587], [0.673, 5.413, 7.349], [8.229, 4.783, 10.493], [6.567, 9.819, 5.443], [1.26, 6.251, 9.75], [1.54, 0.251, 12.337], [7.968, 6.648, 6.457], [3.558, 6.34, 11.273], [10.433, 0.871, 7.652], [6.603, 4.826, 8.449], [4.916, 10.003, 10.115], [10.237, 1.318, 6.097], [6.168, 0.439, 9.603], [1.276, 2.755, 13.1], [8.844, 10.258, 12.819], [1.344, 3.654, 11.731], [8.426, 7.992, 5.601], [3.786, 0.649, 10.539], [4.682, 5.692, 12.282], [3.906, 7.888, 8.007], [1.383, 5.248, 12.06], [9.047, 0.356, 5.473], [1.273, 0.52, 8.483], [5.052, 3.951, 6.627], [8.095, 9.594, 5.975], [8.754, 8.41, 8.539], [6.062, 2.138, 11.721], [1.958, 6.526, 11.184], [3.27, 2.07, 9.844], [2.573, 0.771, 5.943], [4.541, 2.48, 7.078], [5.128, 10.182, 6.108], [1.633, 8.086, 11.565], [0.818, 1.206, 13.497], [7.07, 8.181, 10.938], [7.584, 7.817, 12.41], [6.752, 5.34, 10.018], [5.738, 9.12, 11.224], [6.996, 1.296, 10.758], [2.772, 3.142, 11.005], [4.26, 4.617, 13.369], [2.347, 10.496, 7.379], [7.759, 5.394, 15.304], [4.578, 6.407, 7.858], [9.124, 3.493, 10.009], [10.429, 3.347, 10.976], [6.528, 6.929, 10.097], [8.173, 2.198, 10.079], [7.896, 7.128, 8.026], [5.435, 1.147, 6.79], [3.135, 2.264, 6.282], [9.962, 4.317, 7.07], [7.816, 0.252, 11.707], [4.354, 2.448, 8.684], [2.32, 7.533, 7.768], [6.473, 6.124, 6.1], [8.878, 5.3, 6.347], [1.109, 0.936, 5.262], [4.098, 8.817, 9.348], [0.96, 6.769, 8.243], [9.624, 3.639, 8.517], [4.681, 8.892, 6.993], [5.628, 5.337, 7.25], [1.851, 1.877, 9.104], [3.78, 10.468, 5.184], [8.067, 9.6, 14.09], [5.77, 4.922, 11.268], [0.962, 10.033, 9.798], [5.778, 5.62, 22.806], [7.033, 2.118, 24.387], [8.624, 3.85, 19.522], [6.026, 2.126, 20.665], [8.501, 5.622, 22.992], [5.779, 2.119, 22.805], [5.741, 0.37, 24.762], [3.364, 7.401, 19.584], [5.739, 7.375, 24.761], [1.934, 0.337, 21.011], [4.63, 0.371, 21.187], [9.957, 5.567, 19.123], [0.486, 3.871, 24.753], [9.617, 7.371, 23.28], [4.699, 5.705, 19.08], [9.988, 9.097, 19.099], [2.212, 9.124, 19.086], [3.382, 0.336, 19.606], [8.671, 0.377, 19.358], [7.035, 9.117, 24.387], [7.142, 0.383, 20.864], [3.253, 2.122, 23.001], [5.781, 9.116, 22.804], [9.616, 3.871, 23.279], [0.487, 0.37, 24.754], [7.132, 7.344, 20.895], [8.503, 9.12, 22.993], [4.638, 3.862, 21.033], [8.767, 0.478, 17.343], [4.365, 7.374, 23.291], [4.688, 9.153, 19.179], [8.182, 7.369, 24.81], [2.928, 3.871, 24.813], [1.905, 7.398, 20.982], [5.74, 3.873, 24.762], [2.218, 5.75, 19.106], [8.18, 3.871, 24.806], [1.778, 9.12, 24.387], [8.836, 7.198, 17.276], [0.486, 7.371, 24.754], [5.966, 2.757, 15.041], [1.896, 3.861, 20.718], [6.024, 5.594, 20.634], [7.45, 5.595, 19.079], [0.825, 2.105, 20.686], [0.529, 5.615, 22.797], [2.182, 1.952, 19.055], [1.779, 5.618, 24.386], [7.034, 5.621, 24.387], [9.868, 7.374, 21.091], [7.428, 2.155, 19.119], [9.896, 3.89, 21.159], [9.616, 0.372, 23.281], [3.251, 9.123, 23.001], [2.927, 0.371, 24.816], [3.251, 5.622, 23.0], [0.526, 2.119, 22.799], [8.182, 0.369, 24.809], [4.367, 0.372, 23.292], [9.908, 0.345, 21.097], [8.603, 7.375, 19.441], [0.764, 9.124, 20.662], [6.089, 9.132, 20.662], [4.367, 3.873, 23.29], [4.727, 1.939, 19.093], [3.39, 3.934, 19.222], [9.991, 2.183, 19.205], [0.528, 9.116, 22.799], [8.499, 2.12, 22.993], [1.78, 2.12, 24.386], [2.925, 7.371, 24.814], [0.796, 5.616, 20.634], [4.616, 7.357, 21.153], [4.188, 1.895, 13.421], [6.451, 7.833, 15.475], [8.791, 3.855, 17.363], [9.673, 1.095, 13.353], [1.277, 0.906, 14.979], [8.96, 5.496, 16.603], [3.27, 3.811, 17.265], [10.118, 9.33, 16.373], [7.481, 9.108, 19.131], [0.006, 5.352, 15.811], [6.362, 1.141, 16.875], [5.287, 6.988, 13.154], [9.973, 9.338, 12.087], [7.55, 3.555, 13.385], [0.901, 2.815, 16.882], [4.986, 5.05, 15.916], [5.288, 9.807, 13.967], [7.157, 3.876, 20.952], [6.359, 8.423, 13.864]]}, "structure_after_r2SCAN": {"cell_angstrom": [10.5, 10.5, 30.0], "elements": "O O Si O O O O O O O Si O O O Si Si O O Si Si O O Si Si O O Si O Si Si O Si Si Si Si Si O Si Si O Si O Si O O O O O Si O O O O O O Si O O O O O O O Si O O Si O O O O O O Hf Hf Hf O O O Hf O O O O O Hf O O O Hf Hf Hf O O O Hf O O O O O Hf O O O O O O O Hf O O O O Hf O Hf O O Hf Hf O O O Hf O O O O O Hf O Hf Hf Hf Hf O Hf O O O Hf O Hf O Ba O O O O W O Ba O O Ba O O Ba Ba Ba O O W", "tags": "10100010110100101111011010000011100011111111101011110000100000100001011122112221211122111112122221211212212122121111121221112222222111121112222111111111111111111111", "positions_angstrom": [[8.32, 8.743, 10.033], [10.096, 2.97, 6.108], [0.945, 9.486, 11.294], [10.276, 7.886, 8.231], [8.275, 9.634, 7.587], [0.673, 5.413, 7.349], [8.217, 4.67, 10.506], [6.567, 9.819, 5.443], [1.295, 6.221, 9.732], [1.601, 0.225, 12.136], [7.968, 6.648, 6.457], [3.584, 6.306, 11.309], [10.433, 0.871, 7.652], [6.603, 4.826, 8.449], [4.97, 9.962, 10.131], [10.237, 1.318, 6.097], [6.245, 0.354, 9.6], [1.305, 2.698, 13.076], [8.925, 10.183, 12.833], [1.391, 3.617, 11.724], [8.426, 7.992, 5.601], [3.849, 0.618, 10.517], [4.717, 5.624, 12.301], [3.906, 7.888, 8.007], [1.396, 5.209, 12.048], [9.047, 0.356, 5.473], [1.273, 0.52, 8.483], [5.052, 3.951, 6.627], [8.095, 9.594, 5.975], [8.754, 8.41, 8.539], [6.123, 2.142, 11.626], [1.992, 6.476, 11.177], [3.308, 2.038, 9.865], [2.573, 0.771, 5.943], [4.541, 2.48, 7.078], [5.128, 10.182, 6.108], [1.663, 8.041, 11.524], [0.987, 1.097, 13.389], [7.108, 8.131, 10.947], [7.685, 7.765, 12.386], [6.754, 5.273, 10.038], [5.776, 9.066, 11.241], [7.063, 1.241, 10.745], [2.813, 3.132, 10.996], [4.282, 4.569, 13.389], [2.347, 10.496, 7.379], [8.272, 5.302, 14.961], [4.578, 6.407, 7.858], [9.158, 3.424, 10.007], [10.472, 3.305, 10.962], [6.597, 6.87, 10.112], [8.286, 2.077, 10.046], [7.896, 7.128, 8.026], [5.435, 1.147, 6.79], [3.135, 2.264, 6.282], [9.962, 4.317, 7.07], [7.875, 0.262, 11.779], [4.354, 2.448, 8.684], [2.32, 7.533, 7.768], [6.473, 6.124, 6.1], [8.878, 5.3, 6.347], [1.109, 0.936, 5.262], [4.138, 8.787, 9.354], [0.96, 6.769, 8.243], [9.624, 3.639, 8.517], [4.681, 8.892, 6.993], [5.628, 5.337, 7.25], [1.871, 1.841, 9.142], [3.78, 10.468, 5.184], [8.126, 9.523, 14.078], [5.732, 4.859, 11.224], [0.953, 9.955, 9.712], [6.236, 5.354, 22.286], [7.491, 1.852, 23.867], [9.058, 3.569, 18.987], [6.476, 1.853, 20.145], [8.959, 5.356, 22.473], [6.236, 1.853, 22.285], [6.199, 0.103, 24.242], [3.799, 7.128, 19.065], [6.197, 7.109, 24.242], [2.404, 0.059, 20.493], [5.082, 0.095, 20.659], [10.393, 5.308, 18.507], [0.944, 3.605, 24.234], [10.075, 7.105, 22.76], [5.136, 5.44, 18.554], [10.416, 8.832, 18.681], [2.618, 8.856, 18.518], [3.835, 0.068, 19.082], [9.135, 0.124, 18.89], [7.493, 8.851, 23.867], [7.595, 0.123, 20.377], [3.711, 1.855, 22.482], [6.239, 8.85, 22.284], [10.073, 3.604, 22.759], [0.945, 0.104, 24.235], [7.569, 7.084, 20.383], [8.961, 8.854, 22.474], [5.087, 3.594, 20.504], [9.346, 0.16, 16.895], [4.823, 7.107, 22.772], [5.111, 8.884, 18.657], [8.64, 7.103, 24.29], [3.385, 3.605, 24.294], [2.364, 7.134, 20.463], [6.197, 3.607, 24.242], [2.644, 5.478, 18.591], [8.638, 3.605, 24.286], [2.236, 8.853, 23.867], [9.319, 7.09, 16.842], [0.943, 7.104, 24.235], [6.404, 2.57, 14.822], [2.329, 3.607, 20.224], [6.472, 5.338, 20.112], [7.889, 5.353, 18.505], [1.279, 1.837, 20.192], [0.987, 5.349, 22.278], [2.628, 1.701, 18.572], [2.237, 5.352, 23.866], [7.492, 5.355, 23.867], [10.327, 7.067, 20.569], [7.88, 1.869, 18.599], [10.333, 3.671, 20.618], [10.074, 0.105, 22.761], [3.708, 8.857, 22.482], [3.384, 0.105, 24.297], [3.709, 5.356, 22.48], [0.984, 1.852, 22.28], [8.64, 0.103, 24.289], [4.825, 0.105, 22.773], [10.383, 0.099, 20.594], [9.025, 7.16, 18.953], [1.24, 8.858, 20.184], [6.515, 8.879, 20.152], [4.825, 3.607, 22.77], [5.177, 1.644, 18.578], [3.819, 3.632, 18.758], [10.44, 1.938, 18.72], [0.986, 8.85, 22.28], [8.957, 1.854, 22.473], [2.238, 1.854, 23.866], [3.383, 7.105, 24.295], [1.214, 5.357, 20.101], [5.064, 7.087, 20.62], [4.387, 1.955, 13.537], [6.633, 7.639, 15.467], [9.26, 3.61, 16.844], [9.836, 0.957, 13.394], [1.663, 0.71, 14.758], [9.476, 5.347, 16.275], [3.73, 3.529, 16.798], [10.968, 9.046, 16.2], [7.898, 8.876, 18.624], [0.516, 5.248, 15.466], [6.902, 0.642, 16.398], [5.396, 6.904, 13.133], [10.016, 9.275, 12.036], [8.015, 3.319, 13.288], [1.309, 2.692, 16.49], [5.568, 4.92, 15.842], [5.402, 9.659, 14.075], [7.597, 3.624, 20.401], [6.489, 8.298, 13.885]]}, "run_times": ["melt and quench of 2 cells with the learned potential PET-MAD, 64 runs (164 atoms): 1,806 to 5,911 s each on 4 vCPUs (AMD EPYC, Intel Xeon).", "r²SCAN relaxation, 127 runs (164 atoms): 127 to 850 s each on 16 vCPUs (AMD EPYC, Intel Xeon).", "HSE06 single point, 4 runs (164 atoms): 457 to 719 s each on 16 vCPUs (AMD EPYC)."]}